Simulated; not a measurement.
{"formula": "MgMnRh2", "space_group": "P4/mmm", "property": "magnetic ground state among collinear orders", "method": {"name": "r²SCAN", "program": "dft", "known_error": "On metals of V to Ni other than oxides and halides in our tests, it told rightly whether a magnet has a net moment or is an antiferromagnet in 82 of 96, made strong magnets' net moments 14% too large on average, and gave moments to 13 of 22 that have no magnetic order. Its competing phases and elements may have used one too. Put on one zero, their energies agreed within 0.13 meV per atom in nine of ten, but about one magnetic run in fifty ended in another state."}, "notes": ["The moments are spins alone, and a site's is that within a sphere whose radius is about 0.4 of its atom's shortest bond.", "Plain r²SCAN's moments in the antiferromagnetic metals that we tested were about right where the measured ones are large, but 1 to 2 μB too high where those are about 2 μB or less. Plain r²SCAN also gives moments, small or large, to many metals that have no magnetic order."], "caution": "Some of these results are doubtful; see the notes after them.", "values": {"magnetic_order": "antiferromagnetic", "kind_of_order_is_decided_in_this_method": true, "net_moment_μB_per_formula_unit": 0.0, "site_moments_μB": {"Mn": [3.84, -3.84], "Rh": [0.27, -0.27, 0.0]}, "list_of_orders": [{"order": "the ground state's order (spins opposed in half of the Mn–Mn pairs at 3.07 Å and half at 4.30 Å)", "energy_meV_per_magnetic_atom": -60}, {"order": "spins opposed in none of the Mn–Mn pairs at 3.07 Å and half at 4.30 Å", "energy_meV_per_magnetic_atom": -55}, {"order": "spins opposed in all of the Mn–Mn pairs at 3.07 Å and all at 4.30 Å", "energy_meV_per_magnetic_atom": -22}, {"order": "spins opposed in all of the Mn–Mn pairs at 3.07 Å and half at 4.30 Å", "energy_meV_per_magnetic_atom": -9.1}, {"order": "parallel spins", "energy_meV_per_magnetic_atom": 0}]}, "structure": {"cell": {"a": 4.311, "c": 3.054}, "sites": [["Mg", "1a", 0, 0, 0], ["Mn", "1c", 0.5, 0.5, 0], ["Rh", "2e", 0, 0.5, 0.5]], "relaxed_in": "r²SCAN", "starting_structure": "a calculated one from the Open Quantum Materials Database"}, "ground_state": {"method": "r²SCAN", "program": "dft", "energy_above_hull_meV_per_atom": 0}, "notes_on_the_results": {"notes": ["By their coarse meshes of k-points, the list's energies can be several meV off.", "Spins are opposed in half of the Mn–Mn pairs at 3.05 Å and in half at 4.31 Å.", "This is the lowest state found from nine collinear starts. The list's distances and energies, per Mn, are from rougher runs with fewer k-points, on the structure relaxed from parallel spins. With the two compared states relaxed and with the full k-points, this state lies 57 meV per Mn below parallel spins. The list leaves out further states, from +5.2 up."]}}